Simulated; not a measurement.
{"formula": "Nb3TeCl7", "space_group": "P-3m1", "property": "orbital make-up of the electronic states", "method": {"name": "r²SCAN+rVV10, with Löwdin's projections of the states", "program": "our DFT code", "known_error": "In our tests on 61 crystals, our DFT code and VASP agreed within 0.05 eV on a centre and 1 point on a share nine times in ten, but another choice of orbitals often changes a share by 10 to 60% of itself, and typically moves a centre by 0.1 eV, or by 0.3 for an early metal's d and 0.7 for a metal's p."}, "notes": ["Our DFT code projects the states on free atoms' orbitals, made orthogonal by Löwdin's method, and our own script averages over energy, so counts and shares are approximate.", "A shell's centre is the mean energy of the middle 80% of its filled states, over all its element's atoms, and its marks are the means around their 10% and 90% points. Its count includes its share of the bonds, so a formally empty shell has one too.", "Energies are from the valence-band top, and states are counted down to −17 eV. A shell may have gaps between its marks, so its centre is a mean and needn't be a level. Weight in a distant band can pull a mark far out, and the centre too.", "The shares of the highest filled and the lowest empty state are means over any states that are degenerate with them. Those within 0.3 eV can differ, since a flatter band nearby can outweigh that state.", "The rest of the states lies in shells that aren't named, such as most elements' outer s, or in no orbital, as between the atoms. Most metals' empty p shells aren't projected on, so their neighbours' counts and shares take in part of that weight.", "These states are calculated without spin–orbit coupling, which would split Te 5p."], "caution": "The crystal's structure or ground state is in some doubt; see the notes after the results.", "values": {"filled_shells": {"Nb 4d": {"electrons_per_atom": 3.9, "centre_eV": -2.73, "lower_mark_eV": null, "upper_mark_eV": -0.1}, "Te 5s": {"electrons_per_atom": 1.8, "centre_eV": -10.55, "lower_mark_eV": -10.7, "upper_mark_eV": -6.4}, "Te 5p": {"electrons_per_atom": 4.0, "centre_eV": -2.0, "lower_mark_eV": -4.3, "upper_mark_eV": -0.8}, "Cl 3p": {"electrons_per_atom": 5.3, "centre_eV": -4.36, "lower_mark_eV": -5.9, "upper_mark_eV": -2.7}}, "shares_within_0.3_eV_of_the_valence_band_top_percent": {"Nb 4d": 80, "Cl 3p": 10, "Te 5p": 7, "the rest": 2}, "shares_within_0.3_eV_of_the_conduction_band_bottom_percent": {"Nb 4d": 72, "Cl 3p": 22, "Te 5p": 2, "the rest": 4}, "shares_of_the_highest_filled_state_percent": {"Nb 4d": 76, "Cl 3p": 13, "Te 5p": 8, "the rest": 3}, "shares_of_the_lowest_empty_state_percent": {"Nb 4d": 72, "Cl 3p": 21, "Te 5p": 2, "the rest": 5}}, "structure": {"cell": {"a": 6.892, "c": 12.646}, "sites": [["Nb", "6i", 0.473, 0.527, 0.2399], ["Te", "2d", "1/3", "2/3", 0.4087], ["Cl", "2d", "1/3", "2/3", 0.8684], ["Cl", "6i", 0.1655, 0.8345, 0.6592], ["Cl", "6i", 0.1677, 0.8323, 0.1154]], "relaxed_in": "r²SCAN+rVV10", "starting_structure": "a calculated one from the Materials Project"}, "ground_state": {"method": "r²SCAN+rVV10", "program": "our DFT code", "energy_above_hull_meV_per_atom": 0, "magnetic_order": "none"}, "notes_on_the_results": {"notes": ["Part of Nb 4d lies far down, among the s bands, which pull its lower mark down to −8.6 eV, so that isn't given as a value.", "The remaining notes are on the crystal's structure and ground state.", "At its size, the gap in r²SCAN+rVV10 is typically 20 to 40% too narrow, by our tests, and can be under half the real one."]}, "run_times": {"this_property": ["Our DFT code, r²SCAN+rVV10 single point with density of states (22 atoms, 75 k-points, 500-point k-mesh for the density of states): 51 s on 16 vCPUs (AMD EPYC)."]}}